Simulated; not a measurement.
{"formula": "KTbIn2Cl6", "space_group": "R3", "property": "Bader charges", "method": {"name": "r²SCAN+rVV10, with Bader's analysis of the density", "program": "our DFT code", "known_error": "In our tests on ten compounds of lanthanides with 4f in the core, our DFT code's charge on the lanthanide was 0.03 to 0.08 e higher than VASP's, and no other element's differed by more."}, "notes": ["A Bader charge is not an oxidation state: in a salt it's usually smaller, and in an alloy it also counts how the atoms share the space.", "Our own script averages the atoms' charges, and gives any maximum of the density on a bond between two like atoms of a non-metal or metalloid to those atoms.", "The remaining notes are on the crystal's structure and ground state.", "Tb is calculated as trivalent, with its 4f electrons held in the core, so their moment and levels are left out. Its PAW file is pslibrary's, regenerated with an added f projector that was set by agreement with VASP.", "The gap in r²SCAN+rVV10 is usually too narrow, but the 4f levels that are left out, above all Pr's and Tb's, can really lie inside a wide gap, and make the real one narrower still."], "caution": "The crystal's structure or ground state is in some doubt; see the notes after the results.", "structure": {"cell": {"a": 7.857, "c": 17.252}, "sites": [["K", "3a", 0, 0, 0], ["Tb", "3a", 0, 0, 0.4839], ["In", "3a", 0, 0, 0.2522], ["In", "3a", 0, 0, 0.7622], ["Cl", "9b", 0.0159, 0.417, 0.2264], ["Cl", "9b", 0.0825, 0.6828, 0.0504]], "relaxed_in": "r²SCAN+rVV10", "starting_structure": "a calculated one from the Alexandria database"}, "values": {"mean_charges_e": {"K": 0.86, "Tb": 2.12, "In": 0.81, "Cl": -0.77}, "mean_basin_volumes_Å3": {"K": 20.9, "Tb": 15.6, "In": 33.8, "Cl": 33.7}}, "ground_state": {"method": "r²SCAN+rVV10", "program": "our DFT code", "energy_above_hull_meV_per_atom": 57, "magnetic_order_without_4f_moments": "none"}, "notes_on_the_results": {"notes": ["The remaining notes are on the crystal's structure and ground state.", "The crystal's relaxation moved far from the starting structure."]}, "run_times": {"this_property": ["Our DFT code, r²SCAN+rVV10 single point with Bader charges (10 atoms, 5×5×5 k-mesh): 16 s on 4 vCPUs (AMD EPYC)."]}}